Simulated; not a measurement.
{"formula": "PdTe", "space_group": "Fm-3m", "property": "Bader charges", "method": {"name": "r²SCAN, with Bader's analysis of the density", "program": "our DFT code", "known_error": "In our tests on over 100 crystals, our DFT code's and VASP's mean charges of an element differed by 0.01 e in the median, and by about 0.3 e at most, in perchlorates, where our DFT code's match a calculation with all the electrons."}, "notes": ["A Bader charge is not an oxidation state: in a salt it's usually smaller, and in an alloy it also counts how the atoms share the space.", "Our own script averages the atoms' charges, and gives any maximum of the density on a bond between two like atoms of a non-metal or metalloid to those atoms.", "Electrons between the atoms, as in an electride, count as an atom's unless the density has a maximum there.", "The values leave out spin–orbit coupling."], "values": {"mean_charges_e": {"Pd": -0.1, "Te": 0.1}, "mean_basin_volumes_Å3": {"Pd": 18.5, "Te": 24.7}}, "structure": {"cell": {"a": 5.569}, "sites": [["Pd", "4a", 0, 0, 0], ["Te", "4b", 0.5, 0.5, 0.5]], "relaxed_in": "r²SCAN", "starting_structure": "a calculated one from the Open Quantum Materials Database"}, "ground_state": {"method": "r²SCAN", "program": "our DFT code", "energy_above_hull_meV_per_atom": 87, "magnetic_order": "none"}, "notes_on_the_results": {"notes": ["The remaining notes are on the crystal's structure and ground state.", "Another structure of this formula, a measured one (COD 1538227) in space group P6_3/mmc, lies 64 meV per atom below the crystal."]}, "run_times": {"this_property": ["Our DFT code, r²SCAN single point with Bader charges (2 atoms, 17×17×17 k-mesh): 5 s on 4 vCPUs (Intel Xeon)."]}}